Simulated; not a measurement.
{"formula": "YCu7O12", "space_group": "Im-3", "property": "lattice thermal conductivity", "of": {"temperature_K": 300}, "method": {"name": "the phonons' Boltzmann equation with three-phonon, four-phonon and isotope scattering but none by spins, and wave-like tunnelling between branches, on forces from r²SCAN", "program": "The DFT code, phono3py 4.13 and FourPhonon 1.3, with our own scripts for the force constants and the isotopes' scattering", "known_error": "In our test of r²SCAN near 300 K on 44 crystals that are bonded in three dimensions, it lay typically 13% above single crystals' measured values and 50% above polycrystals', and one in ten was off by a factor of 2. None of those was a metal or a magnet, or held hydrogen. Our tests used an earlier version of our scripts."}, "notes": ["The crystal is taken as perfectly ordered, and any mixing of its elements on one kind of site, as in a solid solution, would usually lower the conductivity, and greatly if their masses differ widely.", "The conductivity is a mean over directions, for the perfect lattice as it is at 0 K, whether or not that survives to this temperature.", "The force constants were fitted to the forces in 26 randomly displaced supercells, with Born charges found by perturbation theory with PBEsol+U, on the crystal as relaxed in that, with a U of 7 eV on Cu.", "The forces are those of the antiferromagnetic state that was calculated, at 0 K. Heat that the spins carry is left out, and so is their scattering of phonons. That scattering would lower the lattice's part, above all where the spins are disordered. In our test at 300 K, MnF₂, MnO and MnTe, and NiO and Fe₂O₃ with a U, came out at 0.7 to 1.4 times their measured conductivities, but Cr₂O₃ at 3.4 times.", "The strongest bonds set the cubic forces' share, which says little of a loosely held atom.", "The carriers' medians are weighted by the heat that each mode carries, and that of the free path needn't be the product of the other two. These medians follow whichever modes still carry the heat, so more scattering can raise them.", "Branches are counted from the lowest at each wavevector.", "The phonons' mesh has 343 wavevectors, and a listed mode's share of the heat is that of all its equivalent wavevectors together. The modes nearest Γ also stand for the longer waves that the mesh misses, so their shares, and those of the lowest frequencies, depend on the mesh.", "Tunnelling between branches is in the conductivity, and is left out of the shares of the heat and of the medians.", "The grains' walls are taken to scatter every phonon.", "An element's sites are numbered in the order in which the structure lists them.", "The heat capacity and the diffusivity too are the vibrations' alone.", "Wavevectors q are in the reciprocal axes of the conventional cell.", "The remaining notes are on the crystal's structure and ground state.", "r²SCAN can choose the wrong magnetic order, or give one to a crystal that really has none."], "caution": "The crystal's structure or ground state is in some doubt; see the notes after the results.", "structure": {"cell": {"a": 7.227}, "sites": [["Y", "2a", 0, 0, 0], ["Cu", "6b", 0, 0.5, 0.5], ["Cu", "8c", 0.25, 0.25, 0.25], ["O", "24g", 0, 0.1691, 0.3075]], "relaxed_in": "r²SCAN", "starting_structure": "a calculated one from the Materials Project"}, "values": {"conductivity_W_per_m_K": 13, "isotopically_pure_conductivity_W_per_m_K": 13, "conductivity_in_100_nm_grains_W_per_m_K": 6.5, "frequency_below_which_heat_is_carried_in_100_nm_grains_cm-1": {"50%": 96, "90%": 276}, "percent_of_heat_by_the_lowest_three_branches_in_100_nm_grains": 70, "lattice_thermal_diffusivity_mm2_per_s": 3.8, "isochoric_heat_capacity_MJ_per_m3_K": 3.33, "heat_carriers": {"median_free_path_nm": 79, "median_speed_km_per_s": 3.8, "median_lifetime_ps": 21, "percent_of_heat_capacity_that_carries_half_the_heat": 0.46}, "frequency_below_which_heat_is_carried_cm-1": {"50%": 66, "90%": 208}, "percent_of_heat_by_frequency_cm-1": {"0 to 50": 21, "50 to 100": 49, "100 to 150": 14, "150 to 200": 5, "200 to 250": 4, "250 to 300": 2, "over 300": 4}, "percent_of_heat_by_branch": {"1": 31, "2": 24, "3": 29, "4": 0, "5": 0, "6": 0, "7 to 60": 15}, "modes_that_carry_the_most_heat": [{"branch": 3, "at": "q = (1/7, 1/7, 0)", "equivalent_wavevectors": 12, "frequency_cm-1": 67, "speed_km_per_s": 7.0, "lifetime_ps": 33, "percent_of_heat": 18.5}, {"branch": 1, "at": "q = (1/7, 1/7, 0)", "equivalent_wavevectors": 12, "frequency_cm-1": 36, "speed_km_per_s": 3.8, "lifetime_ps": 110, "percent_of_heat": 17.8}, {"branch": 3, "at": "q = (2/7, 1/7, 1/7)", "equivalent_wavevectors": 24, "frequency_cm-1": 112, "speed_km_per_s": 6.1, "lifetime_ps": 12, "percent_of_heat": 7.5}, {"branch": 1, "at": "q = (2/7, 0, 0)", "equivalent_wavevectors": 6, "frequency_cm-1": 50, "speed_km_per_s": 3.8, "lifetime_ps": 56, "percent_of_heat": 3.9}, {"branch": 2, "at": "q = (2/7, 1/7, 1/7)", "equivalent_wavevectors": 24, "frequency_cm-1": 62, "speed_km_per_s": 3.7, "lifetime_ps": 15, "percent_of_heat": 3.6}, {"branch": 2, "at": "q = (1/7, 1/7, 0)", "equivalent_wavevectors": 12, "frequency_cm-1": 36, "speed_km_per_s": 3.8, "lifetime_ps": 22, "percent_of_heat": 3.6}, {"branch": 2, "at": "q = (2/7, 2/7, 0)", "equivalent_wavevectors": 12, "frequency_cm-1": 71, "speed_km_per_s": 3.6, "lifetime_ps": 28, "percent_of_heat": 2.9}, {"branch": 1, "at": "q = (2/7, 1/7, 1/7)", "equivalent_wavevectors": 24, "frequency_cm-1": 61, "speed_km_per_s": 3.6, "lifetime_ps": 12, "percent_of_heat": 2.7}], "heat_capacity_weighted_anharmonic_linewidth_percent_of_frequency": 1.8, "cubic_forces_at_classical_thermal_displacements_percent_of_harmonic": 14, "four_phonon_percent_of_heat_carrying_phonons_scattering": 7, "tunnelling_percent_of_conductivity": 4}, "ground_state": {"method": "r²SCAN", "program": "dft", "energy_above_hull_meV_per_atom": 24, "magnetic_order": "antiferromagnetic"}, "notes_on_the_results": {"notes": ["The isotopes' scattering is by Tamura's formula, with each atom's density of modes from our own sum over 16,666 wavevectors, in place of phono3py's widths. The Boltzmann equation's time includes two further solutions that were made as checks.", "The conductivity may not be converged, since in the relaxation-time approximation it changes by 14% between a coarser mesh of phonons and this one.", "The conductivity would be 8% higher without four-phonon scattering, and unchanged in the relaxation-time approximation.", "Our own correction for the longest sound waves, which phono3py's mesh samples poorly, gives 20% of the conductivity.", "Tunnelling isn't calculated again for the mean values without four-phonon scattering, with one isotope of each element and in grains, but is held at 0.55 W/(m K).", "By the fitted force constants, the lowest optical mode at Γ is 131 cm⁻¹, with 76% of its kinetic energy on Y and 20% on Cu (12% on Cu2); and the lowest mode of the waves that double the cell, at N, is 102 cm⁻¹, moving the atoms mostly across the wavevector, with 54% of its kinetic energy on Y, 33% on Cu (20% on Cu2 and 13% on Cu1) and 13% on O.", "A separate calculation of its harmonic spectrum, by frozen waves, found no imaginary mode at its own wavevectors.", "The remaining notes are on the crystal's structure and ground state.", "Without a U, the gap in r²SCAN of a compound with moments on an open d shell can be several times too narrow."]}, "run_times": {"this_property": ["Drawing of randomly displaced supercells: 2 s on 4 vCPUs (AMD EPYC).", "r²SCAN single point, 30 runs (spin-polarised): from 60 s (160 atoms, 4 k-points) to 5.2 min (200 atoms, 12 k-points) on 16 vCPUs (AMD EPYC), summing to 68 min.", "PBEsol+U single point, 6 runs (40 atoms, 32 k-points, spin-polarised): 23 to 62 s each on 4 vCPUs (AMD EPYC), summing to 4.7 min.", "PBEsol+U single point, 2 runs (40 atoms, spin-polarised): 10 s (128 k-points) and 14 s (5×5×5 k-mesh) on 16 vCPUs (AMD EPYC).", "PBEsol+U search for the lowest filling of the orbitals (40 atoms, 2×2×2 k-mesh, spin-polarised, light settings): 52 s on 4 vCPUs (AMD EPYC).", "PBEsol+U relaxation (40 atoms, 54 k-points, spin-polarised, 5 steps): 20 s on 16 vCPUs (AMD EPYC).", "PBEsol+U single point with band energies, 4 runs (40 atoms, 5×5×5 k-mesh, spin-polarised): from 20 s (bands at 15 k-points) to 59 s (bands at 37 k-points) on 16 vCPUs, summing to 2.2 min.", "PBEsol+U DFPT permittivity and Born charges with their ground state (40 atoms, 5×5×5 k-mesh, 10×10×10 k-mesh for the field's response in a reduced basis, spin-polarised): 9.9 min on 32 vCPUs (AMD EPYC).", "phono3py and FourPhonon, phonon Boltzmann transport with three-phonon scattering and randomly sampled four-phonon processes, after a fit of force constants to given forces (20 atoms, 343 three-phonon q-points): 2.9 min on 16 vCPUs (Intel Xeon).", "Together these used 25 vCPU-hours."]}}